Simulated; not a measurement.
{"formula": "Ba2As", "space_group": "I4/mmm", "property": "surface energy and work function", "of": {"face": "(0 0 1)", "termination": "Ba, with As at 0.92 Å beneath it as cut"}, "method": {"name": "r²SCAN+rVV10 on a slab", "program": "dft", "known_error": "In our r²SCAN tests on four faces of Fe and Ni, work functions were 0.25 to 1.0 eV too low, and Fe's mean surface energy matched measurement; other magnets' are untested."}, "notes": ["The slab was started in the crystal's magnetic order, and no other was tried at the face.", "The surface stress is rough: in our test on one face of a metal, it went from 0.8 to 1.9 N/m with the mesh and the thickness.", "The cut breaks 8.1 Ba–As (3.29 Å) bonds per nm², for the two new faces together.", "The slab is bare and stoichiometric. A learned potential (PET-OMat) chose its cut and starting positions, from which r²SCAN+rVV10 relaxed it. A reconstruction may have been missed, and no other thickness was tried."], "caution": "Some of these results are doubtful; see the notes after them.", "values": {"surface_energy_J_per_m2": 0.5, "work_function_eV": 1.73, "tensile_surface_stress_averaged_over_directions_N_per_m": 1.0, "outer_atoms_move_out_from_slab_middle_A": {"Ba": 0.0}}, "structure": {"cell": {"a": 4.972, "c": 17.961}, "sites": [["Ba", "4c", 0, 0.5, 0], ["Ba", "4e", 0, 0, 0.1839], ["As", "4e", 0, 0, 0.3673]], "relaxed_in": "r²SCAN+rVV10", "starting_structure": "a calculated one from the Materials Project", "slab": {"atoms": 12, "thickness_A": 18.0, "surface_cell": {"a": 4.97, "b": 4.97, "gamma": 90.0}}}, "ground_state": {"method": "r²SCAN+rVV10", "program": "dft", "energy_above_hull_meV_per_atom": 65, "magnetic_order": "ferromagnetic", "kind_of_order_is_decided_in_this_method": false}, "notes_on_the_results": {"notes": ["Those differ slightly, which adds to the error of any difference between the runs, and can by itself fail a check.", "Another cut of this face gives 0.52 J/m².", "The remaining notes are on the crystal's structure and ground state.", "The magnetic order is undecided, since the lowest states are too close to rank with confidence. DFT often gives a metal weak moments that the real one lacks, so this one's may not be real."]}, "run_times": {"this_property": ["The learned potential PET-OMat, first guess at the structure, which DFT may not use (6 atoms): 14 s on 4 vCPUs (AMD EPYC).", "The learned potential PET-OMat, screening and relaxations of candidate slabs, 3 runs (at most 96 atoms): from 26 s (1 face) to 3.8 min (12 faces) on 16 vCPUs, summing to 6.2 min.", "r²SCAN+rVV10 relaxation in a fixed cell, 5 runs (spin-polarised, cell with vacuum): from 47 s (12 atoms, 64 k-points, 4 steps) to 6.0 min (36 atoms, 16 k-points, 6 steps) on 16 vCPUs (AMD EPYC), summing to 18 min.", "r²SCAN+rVV10 single point, 7 runs (spin-polarised): from 31 s (6 atoms, 968 k-points) to 5.7 min (36 atoms, 36 k-points, cell with vacuum) on 16 vCPUs (AMD EPYC), summing to 17 min.", "r²SCAN+rVV10 single point (12 atoms, 121 k-points, spin-polarised, cell with vacuum): 1.9 min on 16 vCPUs (AMD EPYC).", "Together these used 12 vCPU-hours.", "These runs were for 5 cuts of its faces together."]}}